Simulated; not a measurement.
{"formula": "CdTcCl6", "space_group": "P-31m", "property": "magnetic ordering temperature, exchange couplings and magnons", "method": {"name": "r²SCAN+rVV10 fit to collinear orders' energies, with a classical Monte Carlo", "program": "The DFT code and UppASD 6.0.2", "known_error": "On insulators in our tests, it came within a quarter of the measured ordering temperature for 8 of 17, and was mostly too high."}, "notes": ["These values belong to the calculated collinear order, which may well not be the real one, and another order would have others.", "The couplings are from the energies of collinear orders, with the relaxed crystal held. 14 runs were made, in cells of up to 32 atoms. The k-meshes have 12 to 24 points.", "The model leaves out anisotropy, which can hold a collinear order against a small gain.", "The Curie–Weiss temperature is much rougher than an ordering temperature, and can have the wrong sign where couplings compete.", "A coupling's neighbours are the number of such pairs that an atom of its first site has, on average.", "With the same couplings, quantum spins S would have mean-field and Curie–Weiss temperatures (S + 1)/S times as large as these classical ones.", "The remaining notes are on the crystal's structure and ground state.", "Without a U, the gap in r²SCAN+rVV10 of a compound with moments on an open d shell can be several times too narrow.", "r²SCAN+rVV10 can choose the wrong magnetic order, or give one to a crystal that really has none."], "caution": "Some of these results are doubtful; see the notes after them.", "structure": {"cell": {"a": 6.15, "c": 6.42}, "sites": [["Cd", "1a", 0, 0, 0], ["Tc", "1b", 0, 0, 0.5], ["Cl", "6k", 0.311, 0, 0.2814]], "relaxed_in": "r²SCAN+rVV10", "starting_structure": "a calculated one from the Alexandria database"}, "values": {"neel_temperature_K": null, "mean_field_temperature_K": null, "curie_weiss_temperature_K": -39, "model_keeps_the_order": false, "magnon_bandwidth_meV": null, "mean_spins_with_what_they_induce_μB": {"Tc": 3.0}, "chief_couplings": [{"pair": "Tc–Tc", "distance_Å": 6.15, "neighbours": 6, "spins": "67% opposed", "J_meV": -0.51}, {"pair": "Tc–Tc", "distance_Å": 6.42, "neighbours": 2, "spins": "opposed", "J_meV": -3.33}, {"pair": "Tc–Tc", "distance_Å": 8.89, "neighbours": 6, "spins": "33% opposed", "J_meV": -0.05}]}, "ground_state": {"method": "r²SCAN+rVV10", "program": "dft", "energy_above_hull_meV_per_atom": 43, "magnetic_order": "antiferromagnetic"}, "notes_on_the_results": {"notes": ["They are fitted to E = −Σ J e·e over pairs of unit vectors, so a positive J favours parallel spins. There are 4 couplings, out to 8.9 Å, which take in those of longer bonds. Of the couplings, 1 is too small to tell from none, and taken as none. The fit misses the energies by 0.01 meV per spin, where those energies span 8.8 meV per spin.", "All of one atom's couplings add up to: Tc +7.59 meV. In such a sum each counts as positive where it favours this order. In the model, parallel spins lie 8.8 meV per spin above this order, with the structure held.", "Cooled in UppASD, the model ends in a spiral or canted state, 0.23 meV per spin below this order. That gain is 5.7% of the cooled state's energy. In that state the Tc–Tc pairs at 6.15 Å that are parallel in this order have a mean cosine of −0.50, and the Tc–Tc pairs at 6.15 Å that are opposed in this order have a mean cosine of −0.50.", "In a classical Monte Carlo (UppASD) the cooled state orders at 13 K, against 31 K in mean field. Since that state isn't the collinear order that was calculated, neither of its temperatures is given as a value.", "The remaining notes are on the crystal's structure and ground state.", "The crystal's relaxation began in space group C2/m with 8 atoms in the primitive cell, and ended within 0.03 Å of the higher symmetry of space group P-31m."]}, "run_times": {"this_property": ["r²SCAN+rVV10 single point, 6 runs (16 atoms, 24 k-points, spin-polarised): 23 to 26 s each on 4 vCPUs (Intel Xeon), summing to 2.5 min.", "r²SCAN+rVV10 single point, 8 runs (32 atoms, spin-polarised): from 10 s (12 k-points) to 23 s (15 k-points) on 16 vCPUs (Intel Xeon), summing to 2.1 min.", "UppASD, classical Heisenberg Monte Carlo temperature scan with the model's ground state (2 spins and 14 couplings per cell, supercells of some thousands of spins): 49 s on 16 vCPUs (AMD EPYC).", "Together these used 56 vCPU-minutes."]}}